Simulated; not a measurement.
{"formula": "CaHfS3", "space_group": "Pnma", "property": "point defect", "of": {"defect": "S vacancy", "site": ["S", "4c", 0.4672, 0.25, 0.622]}, "method": {"name": "DD-RSH-CAM supercell at one k-point, with the atoms held where r²SCAN left them after a search in PBEsol, and corrected for its size", "program": "VASP 6.6.1, with our DFT code for the band gap and the permittivities, and pydefect 0.10.1 for the correction", "known_error": "Seven anion vacancies' levels were 0.2 eV from measured ones on average."}, "notes": ["The remaining notes are on the crystal's structure and ground state.", "The gap in r²SCAN is typically 20 to 30% too narrow, by our tests."], "caution": "Some of these results are doubtful; see the notes after them.", "values": {"host_band_gap_eV": 2.58, "stable_charges": [2, 1, 0], "further_charges_may_be_stable": true, "transition_levels": [{"charges": "+2/+1", "above_valence_band_eV": 2.37, "below_conduction_band_eV": 0.21}, {"charges": "+1/0", "above_valence_band_eV": null, "below_conduction_band_eV": null}]}, "structure": {"cell": {"a": 6.999, "b": 9.562, "c": 6.533}, "sites": [["Ca", "4c", 0.0908, 0.25, 0.4681], ["Hf", "4a", 0, 0, 0], ["S", "4c", 0.4672, 0.25, 0.622], ["S", "8d", 0.1911, 0.5616, 0.6841]], "relaxed_in": "r²SCAN", "starting_structure": "a calculated one from the Materials Project"}, "ground_state": {"method": "r²SCAN", "program": "our DFT code", "energy_above_hull_meV_per_atom": 30, "magnetic_order": "none"}, "notes_on_the_results": {"notes": ["Charges from +2 to 0 were calculated, in a supercell of 60 atoms whose images lie 9.6 Å apart. There, at one mean-value k-point, away from Γ, VASP relaxed six defect structures with PBEsol, and then, with r²SCAN, the best at each charge that the defect held. A relaxation stops, often at its first step in the second functional, once it is predicted to gain under 4 meV more in the first or 8 meV in the second, and that gain is counted. One that runs out of steps may have up to 50 meV left. The size correction (after Kumagai and Oba) uses a static permittivity of 32 to 34 by axis. Of two sites it is on the one that is lowest at a charge of +2, by 0.29 eV in PBEsol. Its other charges were started only there, and on another site its levels may differ.", "VASP then ran DD-RSH-CAM on three of the defect's structures and on the perfect cell, with the atoms held. Those are the states that were stable in r²SCAN or might become so, and the hybrid hasn't tested any other charge. The valence-band top is the perfect cell's highest level, moved by r²SCAN's step from its k-point to the true top, and the gap of 2.6 eV is DD-RSH-CAM's by our DFT code. These values leave out spin–orbit coupling, which narrows the ground state's gap by 0.06 eV. DD-RSH-CAM's share of exact exchange falls from 100% at short range to 13% at long range, which is the inverse of the crystal's electronic permittivity, and is half way between at 0.4 Å. Where a band edge is made of d levels whose shell isn't full, DD-RSH-CAM's gap can be far too wide: by 1 to 3 eV in the monoxides from MnO to NiO (Liu et al., 2020, J. Phys.: Condens. Matter 32, 015502). In our tests it is 0.7 eV too wide in TiO₂, whose shell is empty, and in LiCoO₂, whose cobalt has no moment, it is 6.5 eV where HSE06 gives 4.2.", "As the Fermi level rises through the gap, the defect's charge goes from +2 to +1, then 0. (+2/+1) lies 2.37 eV above the valence-band top and 0.21 eV below the conduction-band bottom. (+1/0) isn't settled: at a charge of 0, a further electron may well be held like the one before it, but this method can't show by how much. It isn't known whether the defect can turn negative.", "Counting from the valence-band top, the study from r²SCAN's energies, in HSE06's gap of 2.3 eV, has (+2/+1) at 2.12 eV; (+1/0) not settled. That puts (+2/+1) 0.22 eV below HSE06's conduction-band bottom.", "At a charge of +2, its 2 nearest Hf (at first 2.53 Å away) move about 0.35 Å outwards, and its 2 nearest Ca (at first 2.82 Å away) move about 0.15 Å outwards. At a charge of +1, with one unpaired electron and 53% of the atoms' spin on two Hf, its 2 nearest Hf (at first 2.53 Å away) move about 0.2 Å outwards, and its 2 nearest Ca (at first 2.82 Å away) move by under 0.05 Å on average.", "These further numbers aren't settled. By DD-RSH-CAM's own states, at +2, +1 and 0, (+1/0) lies 0.06 eV inside the conduction band. The energy of so spread an electron depends on the cell. At its one k-point, the perfect crystal's lowest empty level lies 0.36 eV above the conduction-band bottom, and the electron gains up to 0.22 eV by exchange with itself."]}, "run_times": {"this_property": ["Our DFT code, r²SCAN DFPT permittivity and Born charges with their ground state (20 atoms, 36 k-points, further k-points of its own for the field's response): 1.8 min on 16 vCPUs (AMD EPYC).", "Our DFT code, RPA@r²SCAN dielectric matrix at one q-point with its ground state (20 atoms, 2 k-points, 1,824 empty bands, 150 eV screening cutoff): 75 s on 16 vCPUs (AMD EPYC).", "Our DFT code, DD-RSH-CAM single point (20 atoms, 24 k-points): 2.2 min on 16 vCPUs (AMD EPYC).", "Our DFT code, DD-RSH-CAM's screened stand-in single point with band energies (20 atoms, 24 k-points, bands at 4 k-points): 3.8 min on 16 vCPUs (AMD EPYC).", "Our DFT code, r²SCAN single point (20 atoms, 24 k-points): 15 s on 4 vCPUs (AMD EPYC).", "Our DFT code, HSE06 single point with band energies (20 atoms, 24 k-points, bands at 4 k-points): 3.3 min on 16 vCPUs (AMD EPYC).", "Our DFT code, r²SCAN single point with band energies (20 atoms, 54 k-points, bands at 4 k-points): 21 s on 4 vCPUs (AMD EPYC).", "Our DFT code, r²SCAN DFPT Γ-point phonons, permittivity and Born charges with their ground state (20 atoms, 36 k-points, further k-points of its own for the field's response): 2.5 min on 16 vCPUs (AMD EPYC).", "pydefect, finite-size charge corrections, 8 runs: 2 s each on 4 vCPUs (AMD EPYC), summing to 16 s.", "Its runs, timed or not, include those on the perfect crystal, and the semilocal search for the defect's structures."]}}